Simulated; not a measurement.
{"formula": "LiAgTc2O8", "space_group": "P-3m1", "property": "effective masses", "method": {"name": "r²SCAN without spin–orbit coupling or phonons, as the bare bands' conductivity masses, averaged over each edge's carriers at 300 K", "program": "The DFT code and BoltzTraP2 26.3.1"}, "notes": ["A carrier's mass is the harmonic mean over directions.", "The distance to the next band is the least at one k-point, among the states within 0.1 eV of the edge.", "Values are capped at 50 mₑ. A heavier mass is only rough, and the interpolation's noise can make it far too light.", "Coordinates of k are in the reciprocal axes of the conventional cell.", "The remaining notes are on the crystal's structure and ground state.", "r²SCAN puts Cu's and Ag's filled d levels too high, so such a compound's gap is typically 0.8 to 1.5 eV too narrow, and can close."], "caution": "Some of these results are doubtful; see the notes after them.", "values": {"electron_mass_mₑ": 4.4, "electron_masses_by_direction_mₑ": {"in the ab plane": 4.2, "along c": 5.1}, "electron_density_of_states_mass_mₑ": 11, "effective_density_of_conduction_states_at_300_K_per_cm3": 9.1e+20, "conduction_bottom_at": "near k = (0.37, 0, 0.4)", "distance_to_the_next_conduction_band_eV": 0.03, "hole_mass_mₑ": 11, "hole_masses_by_direction_mₑ": {"in the ab plane": 7.8, "along c": "over 50"}, "hole_density_of_states_mass_mₑ": 19, "effective_density_of_valence_states_at_300_K_per_cm3": 2.1e+21, "valence_top_at": "L", "distance_to_the_next_valence_band_eV": 0.0}, "structure": {"cell": {"a": 5.75, "c": 6.16}, "sites": [["Li", "1a", 0, 0, 0], ["Ag", "1b", 0, 0, 0.5], ["Tc", "2d", "1/3", "2/3", 0.2941], ["O", "2d", "1/3", "2/3", 0.5701], ["O", "6i", 0.1688, 0.8312, 0.2076]], "relaxed_in": "r²SCAN", "starting_structure": "a calculated one from the Alexandria database"}, "ground_state": {"method": "r²SCAN", "program": "dft", "energy_above_hull_meV_per_atom": 31, "magnetic_order": "none"}, "notes_on_the_results": {"notes": ["The conduction band comes within 0.02 eV of its bottom at L too.", "Holes, whose edge lies at L: 7.80 mₑ in the ab plane and 75 along c, with a harmonic mean of 11.1. Their density-of-states mass, with all bands and valleys, is 19.3 mₑ. At the edge's own wavevector, the next band lies 0.17 eV lower. Among the states within 0.1 eV of the edge, that vertical distance falls to zero."], "on_the_method": {"known_error": "We have no test on bands as narrow as its electrons' and holes', whose masses depend strongly on the functional, and whose real carriers often hop as small polarons."}}, "run_times": {"this_property": ["r²SCAN single point with band energies (12 atoms, 4×4×4 k-mesh, bands at 44 k-points): 17 s on 4 vCPUs (Intel Xeon).", "r²SCAN single point with band energies, 3 runs (12 atoms, 4×4×4 k-mesh): from 11 s to 19 s (both of those: bands at 320 k-points) on 16 vCPUs (Intel Xeon), summing to 42 s.", "BoltzTraP2, band interpolation and Boltzmann transport (12 atoms, 6 bands, 246 irreducible k-points): 3 s on 4 vCPUs (AMD EPYC).", "Together these used 13 vCPU-minutes."]}}